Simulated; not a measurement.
{"formula": "HfCr3Ge2", "space_group": "P6_3/mmc", "property": "plasma frequency and Fermi velocity", "method": {"name": "r²SCAN", "program": "The DFT code and BoltzTraP2 26.3.1", "known_error": "In our tests on 28 metals, its plasma frequencies missed the measured ones by 13% in the median and were mostly too high, most of all in the magnets Fe and FeSn, at 1.7 and 2.6 times the measured."}, "notes": ["BoltzTraP2 interpolated the bands from 1472 irreducible k-points. The sums over the Fermi surface are at 300 K, without spin–orbit coupling. The plasma frequency is Drude's, unscreened. All electrons are taken to have one mean free path λ, which isn't calculated. Correlations that make electrons heavier are left out.", "These are the figures of the magnetic order that is given, and can change much with that order.", "The remaining notes are on the crystal's structure and ground state.", "r²SCAN puts the magnetic metals Cr, Fe and Co too low in energy beside many of their compounds, so one that has been made can seem unstable, most of all where that element is among its competing phases.", "r²SCAN can give a metal moments that are too large, or that the real one lacks, and can choose the wrong order.", "r²SCAN's large moments on Cr made several metals' volumes over 5% too large in our tests."], "structure": {"cell": {"a": 4.103, "c": 12.675}, "sites": [["Hf", "2b", 0, 0, 0.25], ["Cr", "2a", 0, 0, 0], ["Cr", "4f", "1/3", "2/3", 0.0718], ["Ge", "4f", "1/3", "2/3", 0.6314]], "relaxed_in": "r²SCAN", "starting_structure": "a guess, made by putting other elements into a known structure and scaling its cell"}, "values": {"plasma_frequency_eV": 1.8, "rms_fermi_velocity_1e5_m_per_s": 2.14, "resistivity_times_mean_free_path_1e-16_ohm_m2": 36.5, "spin_polarisation_of_current_percent": -100}, "ground_state": {"method": "r²SCAN", "program": "dft", "energy_above_hull_meV_per_atom": 102, "magnetic_order": "ferrimagnetic"}, "notes_on_the_results": {"notes": ["The resistivity times λ is 34.0 × 10⁻¹⁶ Ω m² in the ab plane and 42.9 along c, with a harmonic mean of 36.5.", "The mean plasma frequency is 0.06 eV for the majority spin and 1.80 eV for the minority spin, which add in squares. In these sums the two spins have 0.00 and 0.42 states per eV and atom. With one relaxation time, the current's spin polarisation is 100%, in favour of the minority spin."]}, "run_times": {"this_property": ["r²SCAN single point with band energies, 11 runs (12 atoms, 576 k-points, spin-polarised): from 14 s (bands at 120 k-points) to 2.3 min (bands at 491 k-points) on 16 vCPUs, summing to 8.0 min.", "BoltzTraP2, band interpolation and Boltzmann transport, 5 runs (12 atoms): from 5 s (12 bands, 48 irreducible k-points) to 39 s (14 bands, 1,472 irreducible k-points) on 4 vCPUs (AMD EPYC), summing to 66 s.", "Together these used 2.2 vCPU-hours."]}}